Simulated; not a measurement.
{"formula": "ScIrZn4", "space_group": "F-43m", "property": "refractive index and optical absorption", "method": {"name": "r²SCAN by independent particles, moved to HSE06's gap, without excitons, local fields, phonons or spin–orbit coupling", "program": "dft", "known_error": "In our tests on 54 crystals with direct gaps over 1.2 eV, it missed the refractive index measured below the gap by 3% on average, while Abbe numbers were about a quarter too high, and absorption near the edge was often only half the measured."}, "notes": ["If p, d or f levels of Ir form a band edge, spin–orbit coupling mixes them, which can brighten a weak or forbidden transition, though not one that parity forbids.", "The onsets share the error of HSE06's gap. In our tests on nine compounds of Pd, Pt or Ir without moments, none an oxide, fluoride or chloride, HSE06 missed the measured gap by 0.3 eV on average, either way.", "The remaining notes are on the crystal's structure and ground state.", "In an intermetallic compound, boride, carbide or silicide of a transition metal, the gap in r²SCAN can be too wide as well as too narrow."], "caution": "Some of these results are doubtful; see the notes after them.", "structure": {"cell": {"a": 6.985}, "sites": [["Sc", "4a", 0, 0, 0], ["Ir", "4c", 0.25, 0.25, 0.25], ["Zn", "16e", 0.6245, 0.6245, 0.6245]], "relaxed_in": "r²SCAN", "starting_structure": "a calculated one from the Alexandria database"}, "values": {"refractive_index_at_long_wavelengths": 4.63, "electronic_permittivity": 21.4, "refractive_index_at_589_nm": 5.41, "abbe_number": null, "onset_of_direct_absorption_at_1_per_μm_eV": 1.01, "onset_above_band_gap_eV": 0.03, "onset_of_direct_absorption_at_10_per_μm_eV": 1.42, "direct_absorption_at_589_nm_per_μm": 35, "efficiency_of_an_ideal_solar_cell_0.5_μm_thick_by_direct_absorption_percent": 30.3}, "ground_state": {"method": "r²SCAN", "program": "dft", "energy_above_hull_meV_per_atom": 0, "magnetic_order": "none"}, "notes_on_the_results": {"notes": ["Every transition is moved up by 0.25 eV, which makes the least direct gap 0.99 eV, as in HSE06. That is also its band gap.", "The transition across r²SCAN's least direct gap, at W, is weak: its Kane energy 2|p|²/m is 0.82 eV, as a mean over polarisations. The first transition at that point whose mean Kane energy is 1 eV or more lies 0.24 eV higher.", "Up to 8 eV, the mean ε₂, smoothed by 0.1 eV, has peaks of 32 at 2.6 eV, 29 at 3.2 eV and 9.3 at 6.0 eV.", "Light of 589 nm lies above the direct gap, so the index there is the real part of a complex one, which we haven't tested and which can change fast with the wavelength. The index rises by 0.0193 from 656 to 486 nm, for an Abbe number of 228.5, which doesn't count, since the crystal absorbs at or near those wavelengths.", "Sunlight (AM1.5G) offers 48.9 mA/cm² above the band gap of 0.99 eV, of which a film 500 nm thick on a mirror, with no reflection at its front, absorbs 47.1. With only the radiative loss of a perfect absorber with that gap, a film's efficiency would be 30.3%."]}, "run_times": {"this_property": ["HSE06 single point with band energies (6 atoms, 6×6×6 k-mesh, bands at 1 k-point): 29 s on 16 vCPUs (AMD EPYC).", "r²SCAN single point with independent-particle optics, 2 runs (6 atoms, 6×6×6 k-mesh): 8 s (1 k-point for the optics, 19 empty bands) and 38 s (29 empty bands, k·p interpolation between the k-points) on 4 vCPUs (AMD EPYC).", "Together these used 11 vCPU-minutes."]}}